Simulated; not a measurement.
{"formula": "Ag2NiPdF6", "space_group": "P-1", "property": "Bader charges", "method": {"name": "r²SCAN+U (U = 2.4 eV on Ni), with Bader's analysis of the density", "program": "our DFT code", "known_error": "In our tests on over 100 crystals, our DFT code's and VASP's mean charges of an element differed by 0.01 e in the median, and by about 0.3 e at most, in perchlorates, where our DFT code's match a calculation with all the electrons."}, "notes": ["Sites are numbered by element in the order of the structure's list, and are given only where an element's atoms differ by 0.05 e or more.", "A Bader charge is not an oxidation state: in a salt it's usually smaller, and in an alloy it also counts how the atoms share the space.", "Our own script averages the atoms' charges, and gives any maximum of the density on a bond between two like atoms of a non-metal or metalloid to those atoms.", "The remaining notes are on the crystal's structure and ground state.", "In our tests on five chlorides and bromides, the gap in r²SCAN with a U was up to 1.5 eV too narrow. We have tested no fluoride, whose gap may be several eV too narrow.", "r²SCAN+U can choose the wrong magnetic order, or give one to a crystal that really has none."], "caution": "The crystal's structure or ground state is in some doubt; see the notes after the results.", "values": {"mean_charges_e": {"Ag": 0.79, "Ni": 1.5, "Pd": 1.12, "F": -0.7}, "charges_of_unlike_sites_e": {"F1": -0.75, "F2": -0.68, "F3": -0.75, "F4": -0.67, "F5": -0.68, "F6": -0.67}, "mean_basin_volumes_Å3": {"Ag": 18.5, "Ni": 8.6, "Pd": 16.2, "F": 12.0}}, "structure": {"cell": {"a": 5.947, "b": 6.511, "c": 7.319, "alpha": 85.77, "beta": 83.37, "gamma": 72.38}, "sites": [["Ag", "2i", 0.0125, 0.5504, 0.2374], ["Ag", "2i", 0.4332, 0.0872, 0.246], ["Ni", "1a", 0, 0, 0], ["Ni", "1h", 0.5, 0.5, 0.5], ["Pd", "1b", 0, 0, 0.5], ["Pd", "1e", 0.5, 0.5, 0], ["F", "2i", 0.1166, 0.2407, 0.0397], ["F", "2i", 0.1255, 0.0335, 0.7324], ["F", "2i", 0.2542, 0.3677, 0.4625], ["F", "2i", 0.309, 0.7963, 0.4224], ["F", "2i", 0.3364, 0.8114, 0.042], ["F", "2i", 0.3613, 0.5436, 0.7631]], "relaxed_in": "r²SCAN+U (U = 2.4 eV on Ni)", "starting_structure": "a calculated one from the Alexandria database"}, "ground_state": {"method": "r²SCAN+U", "program": "our DFT code", "energy_above_hull_meV_per_atom": 30, "magnetic_order": "ferromagnetic", "kind_of_order_is_decided_in_this_method": false}, "notes_on_the_results": {"notes": ["The remaining notes are on the crystal's structure and ground state.", "The magnetic order is undecided, since the lowest states are too close to rank with confidence."]}, "run_times": {"this_property": ["Our DFT code, r²SCAN+U single point with Bader charges (20 atoms, 160 k-points, spin-polarised): 96 s on 16 vCPUs (AMD EPYC)."]}}